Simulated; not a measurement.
{"material": "amorphous SiO₂/largely crystalline HfO₂ with an oxide layer of 50% Sn and 50% Sr", "family": "dipole layers between amorphous silica and largely crystalline hafnia", "design": {"dopant": "Sr", "codopant": "Sn", "share": 50}, "added_cations_1e14_per_cm2": {"Sn": 3.63, "Sr": 3.63}, "method": "Learned potentials made this structure. NEP89 quenched the two films, and PET-MAD relaxed them, and then, with every mass set to 25 u, melted the middle of the stack at 5000 K, held it at 3200 K for 4.5 ps, cooled it to 1400 K in 9 ps and then to 100 K, and relaxed it. r²SCAN at 500 eV (PAW, Γ point, dipole correction) then relaxed it for up to 12 steps, towards 0.12 eV/Å. Atoms tagged 0 stayed where the potentials put them, and those tagged 2 moved as one body. The undoped stacks' and crystalline oxides' values were calculated beforehand in the DFT code, with the same PAW files. A threshold shift is the vacuum step of a blank, which is the same stack with a layer of HfO₂, less this stack's.", "check_against_measurements": "This method missed its check: for six elements, differences between mean shifts were 0.32 V off, where 0.25 was allowed and predicting no change gives 0.44. That supports a large change's direction, and not its size. The other quantities are unchecked. No measured shift was compared for Sn. Measured with Sr alone, in other stacks: the most negative of five caps of unknown dose (Kirsch et al., Applied Physics Letters, 2008), whose shifts were 0.25 to 0.6 V in size (Sivasubramani et al., VLSI Symposium 2007).", "limits": "There is no silicon channel, gate metal or fixed charge, and the layer was put at the interface by hand. The potentials have no explicit long-range electrostatics. PET-MAD's energies favour large dipoles more than r²SCAN's do, so it probably exaggerates differences between layers. The slab's free faces can set its gap. The melt's height is fixed by an assumed volume for each oxide, which the added thickness mostly repeats.", "note": "This is one small glass. Its step scatters from glass to glass by 0.6 to 1.2 V, depending on the layer, so only the mean of many is a prediction. A state's shares are as the DFT code divides it among the atoms, and another division would give other shares.", "zero_of_the_shifts": "The blank only adds HfO₂ to HfO₂, which should shift nothing, yet its vacuum step lies 0.26 ± 0.05 V from that of the stack with no layer, for an unknown cause. So the zero of these shifts is unsure by about that much, and those from the blank were mostly more negative than the measured ones.", "threshold_shift_of_all_cells_V": {"mean": -0.624, "standard_error": 0.077, "cells": 123, "mean_from_the_stack_with_no_layer": -0.378}, "r2SCAN": {"vacuum_step_hafnia_less_silica_eV": -0.073, "slab_gap_eV": 2.411, "highest_filled_state_shares": {"O": 0.94, "Si": 0.0, "Hf": 0.04, "Sn": 0.0, "Sr": 0.03}, "lowest_empty_state_shares": {"O": 0.59, "Si": 0.03, "Hf": 0.02, "Sn": 0.33, "Sr": 0.02}, "threshold_shift_V": -0.893, "largest_force_left_eV_per_angstrom": 0.104, "dopants": {"Sn": {"effective_coordination_number": 4.49, "oxygen_bond_angstrom": 2.004, "share_of_its_oxygens_on_Si": 0.44, "share_of_its_oxygens_on_Hf": 0.44}, "Sr": {"effective_coordination_number": 4.9, "oxygen_bond_angstrom": 2.54, "share_of_its_oxygens_on_Si": 0.24, "share_of_its_oxygens_on_Hf": 0.65}}, "Si_O_Si_bridges": 44, "oxygens_on_one_Si": 8, "O_O_bonds": 0}, "HSE06_on_that_structure": {"vacuum_step_hafnia_less_silica_eV": -0.095, "slab_gap_eV": 3.425}, "structure_from_the_learned_potentials": {"cell_angstrom": [10.5, 10.5, 29.0], "elements": "O Si Si Si O O O Si O O O O O O O Si O O Si Si O O Si O O Si O O Si O Si O Si O Si O O O Si O O O O O Si Si O O O Si O O O O Si O O Si O O O O O Si O Si O Si Si Si O O O O Hf O O O Hf Hf O Hf O Hf Hf O O Hf O O O O Hf O O O O Hf Hf O O O Hf O O Hf O O O O Hf O Hf Hf O O Hf Hf Hf O O O O O O O O O Hf O O Hf Hf Hf Hf O O O O Hf O O O O Sn Sr O O O O Sn Sr Sn O Sr O O O Sn O Sr O O O", "tags": "00010101100101010011101101110001011110000001000010010101011110101100010112121211111222221212111212222222112122211212121121221211112122121122211111111111111111111111", "positions_angstrom": [[7.743, 0.365, 5.479], [9.655, 6.299, 8.098], [7.18, 1.645, 6.354], [8.541, 6.994, 11.049], [1.966, 5.513, 5.681], [2.82, 4.089, 9.566], [10.245, 7.582, 7.313], [2.12, 9.071, 10.219], [1.025, 10.178, 10.705], [6.762, 8.245, 5.285], [7.498, 1.3, 7.932], [9.753, 1.55, 10.723], [8.402, 5.485, 7.448], [5.89, 9.538, 12.191], [0.429, 5.288, 8.02], [9.31, 1.629, 12.333], [3.124, 0.401, 6.706], [3.268, 7.054, 7.444], [0.892, 6.436, 11.543], [3.328, 5.505, 12.894], [8.235, 8.491, 11.566], [9.973, 4.476, 5.728], [5.602, 5.628, 10.934], [4.591, 6.158, 12.138], [5.882, 6.712, 7.272], [7.941, 3.746, 13.879], [7.945, 2.518, 14.956], [7.22, 10.223, 10.025], [1.796, 0.036, 7.576], [5.55, 1.588, 6.155], [4.544, 6.226, 8.03], [1.488, 7.583, 10.546], [3.195, 3.532, 8.122], [9.154, 6.801, 9.556], [2.037, 3.759, 10.886], [3.052, 3.963, 12.196], [7.146, 6.151, 11.164], [1.057, 1.199, 8.47], [6.973, 10.341, 8.481], [4.412, 6.795, 5.146], [4.245, 4.676, 7.648], [9.366, 8.758, 5.294], [4.045, 2.17, 8.231], [5.529, 4.001, 10.946], [7.913, 9.271, 5.874], [8.308, 4.665, 6.05], [7.144, 5.593, 5.247], [2.264, 9.379, 8.621], [6.365, 4.154, 16.497], [2.872, 6.86, 5.866], [5.365, 10.351, 8.123], [4.928, 6.306, 9.611], [7.734, 9.245, 7.523], [3.506, 9.339, 11.014], [6.051, 6.814, 5.66], [1.653, 2.216, 10.917], [7.751, 3.126, 6.024], [7.35, 9.84, 11.578], [4.41, 1.231, 11.809], [1.952, 6.366, 12.807], [9.848, 6.632, 12.0], [1.903, 3.441, 7.11], [8.723, 3.174, 12.57], [0.908, 4.65, 6.587], [0.905, 4.893, 11.006], [4.352, 10.109, 12.211], [0.64, 10.018, 6.605], [0.274, 8.526, 6.113], [4.538, 0.976, 7.273], [0.699, 1.151, 10.106], [1.712, 7.989, 5.476], [8.04, 0.562, 12.392], [0.744, 5.899, 18.292], [2.154, 5.806, 22.033], [9.822, 2.27, 19.714], [10.127, 2.311, 21.827], [5.93, 9.19, 18.231], [2.155, 9.307, 22.036], [4.502, 2.306, 19.704], [4.652, 5.835, 19.728], [1.782, 4.38, 16.351], [9.866, 5.766, 19.734], [8.474, 9.407, 18.123], [3.62, 9.306, 23.434], [6.285, 0.563, 22.332], [7.4, 2.314, 22.034], [4.872, 5.812, 21.849], [6.285, 7.561, 22.332], [1.741, 0.624, 16.28], [4.915, 0.56, 23.806], [8.365, 5.162, 14.614], [7.731, 4.063, 23.85], [9.873, 9.346, 19.71], [8.712, 4.008, 19.991], [0.747, 4.032, 20.133], [7.397, 9.312, 22.037], [3.263, 9.319, 18.057], [3.62, 2.305, 23.434], [8.877, 2.311, 23.414], [10.169, 7.561, 23.781], [7.729, 0.564, 23.849], [10.126, 5.81, 21.826], [3.619, 5.806, 23.431], [4.872, 9.311, 21.85], [0.766, 7.603, 20.192], [1.995, 0.561, 18.256], [2.472, 7.555, 23.85], [0.697, 9.27, 18.196], [2.472, 4.056, 23.849], [4.916, 7.557, 23.807], [1.04, 0.556, 22.314], [6.005, 4.046, 20.16], [1.982, 7.657, 18.454], [1.04, 4.056, 22.312], [5.993, 0.554, 20.144], [2.472, 0.556, 23.854], [7.252, 4.055, 18.551], [8.877, 5.81, 23.414], [1.953, 3.982, 18.402], [3.34, 5.776, 18.061], [10.171, 4.058, 23.782], [8.762, 7.533, 19.845], [10.168, 0.561, 23.782], [4.916, 4.06, 23.808], [6.024, 7.566, 20.212], [4.873, 2.313, 21.851], [4.734, 2.155, 14.466], [7.687, 7.43, 16.342], [4.576, 9.297, 19.736], [3.472, 7.543, 19.893], [2.155, 2.305, 22.036], [7.324, 7.612, 18.43], [1.04, 7.557, 22.312], [8.876, 9.31, 23.414], [7.187, 0.484, 18.483], [7.399, 5.811, 22.035], [4.923, 6.831, 15.673], [1.978, 7.387, 16.311], [7.73, 7.56, 23.848], [6.285, 4.062, 22.332], [10.125, 9.311, 21.827], [3.476, 0.544, 19.881], [0.746, 0.573, 20.101], [8.697, 0.573, 19.959], [6.126, 2.264, 15.911], [9.817, 1.243, 16.074], [8.582, 5.613, 18.052], [6.389, 4.107, 13.524], [3.659, 4.96, 14.336], [6.591, 0.442, 16.393], [5.085, 2.912, 12.581], [2.283, 1.344, 14.13], [3.154, 5.822, 16.05], [3.698, 9.908, 13.648], [10.162, 6.221, 16.131], [6.083, 5.901, 18.283], [3.137, 2.326, 18.136], [3.475, 4.096, 19.899], [6.678, 5.914, 15.675], [10.396, 1.341, 13.47], [4.574, 9.293, 15.939], [5.837, 2.304, 18.125], [0.566, 2.322, 18.121], [8.356, 2.26, 18.053]]}, "structure_after_r2SCAN": {"cell_angstrom": [10.5, 10.5, 29.0], "elements": "O Si Si Si O O O Si O O O O O O O Si O O Si Si O O Si O O Si O O Si O Si O Si O Si O O O Si O O O O O Si Si O O O Si O O O O Si O O Si O O O O O Si O Si O Si Si Si O O O O Hf O O O Hf Hf O Hf O Hf Hf O O Hf O O O O Hf O O O O Hf Hf O O O Hf O O Hf O O O O Hf O Hf Hf O O Hf Hf Hf O O O O O O O O O Hf O O Hf Hf Hf Hf O O O O Hf O O O O Sn Sr O O O O Sn Sr Sn O Sr O O O Sn O Sr O O O", "tags": "00010101100101010011101101110001011110000001000010010101011110101100010112121211111222221212111212222222112122211212121121221211112122121122211111111111111111111111", "positions_angstrom": [[7.743, 0.365, 5.479], [9.655, 6.299, 8.098], [7.18, 1.645, 6.354], [8.528, 6.99, 11.049], [1.966, 5.513, 5.681], [2.754, 4.089, 9.534], [10.245, 7.582, 7.313], [2.094, 9.043, 10.205], [1.015, 10.164, 10.696], [6.762, 8.245, 5.285], [7.498, 1.3, 7.932], [9.687, 1.507, 10.628], [8.402, 5.485, 7.448], [5.831, 9.505, 12.191], [0.429, 5.288, 8.02], [9.218, 1.651, 12.229], [3.124, 0.401, 6.706], [3.268, 7.054, 7.444], [0.879, 6.424, 11.53], [3.34, 5.439, 12.838], [8.198, 8.477, 11.588], [9.973, 4.476, 5.728], [5.602, 5.61, 10.873], [4.604, 6.096, 12.1], [5.882, 6.712, 7.272], [7.827, 3.789, 13.677], [7.847, 2.569, 14.756], [7.197, 10.169, 10.014], [1.796, 0.036, 7.576], [5.55, 1.588, 6.155], [4.544, 6.226, 8.03], [1.448, 7.562, 10.513], [3.195, 3.532, 8.122], [9.157, 6.81, 9.553], [1.973, 3.75, 10.849], [3.046, 3.929, 12.1], [7.144, 6.13, 11.127], [1.057, 1.199, 8.47], [6.973, 10.341, 8.481], [4.412, 6.795, 5.146], [4.245, 4.676, 7.648], [9.366, 8.758, 5.294], [4.045, 2.17, 8.231], [5.478, 3.999, 10.728], [7.913, 9.271, 5.874], [8.308, 4.665, 6.05], [7.144, 5.593, 5.247], [2.264, 9.379, 8.621], [6.163, 4.178, 16.21], [2.872, 6.86, 5.866], [5.365, 10.351, 8.123], [4.915, 6.365, 9.596], [7.734, 9.245, 7.523], [3.503, 9.248, 10.95], [6.051, 6.814, 5.66], [1.585, 2.211, 10.909], [7.751, 3.126, 6.024], [7.289, 9.814, 11.577], [4.483, 1.159, 11.486], [1.972, 6.324, 12.758], [9.84, 6.639, 11.999], [1.903, 3.441, 7.11], [8.679, 3.213, 12.404], [0.908, 4.65, 6.587], [0.85, 4.883, 10.987], [4.303, 10.122, 12.094], [0.64, 10.018, 6.605], [0.274, 8.526, 6.113], [4.538, 0.976, 7.273], [0.664, 1.125, 10.094], [1.712, 7.989, 5.476], [7.943, 0.59, 12.333], [0.478, 5.926, 18.01], [1.85, 5.835, 21.743], [9.542, 2.309, 19.433], [9.823, 2.339, 21.537], [5.664, 9.248, 17.953], [1.851, 9.335, 21.746], [4.228, 2.336, 19.41], [4.375, 5.86, 19.438], [1.532, 4.416, 16.055], [9.592, 5.795, 19.451], [8.216, 9.434, 17.85], [3.317, 9.334, 23.144], [5.981, 0.591, 22.042], [7.096, 2.342, 21.744], [4.568, 5.84, 21.56], [5.981, 7.589, 22.042], [1.471, 0.614, 16.043], [4.612, 0.588, 23.516], [8.136, 5.244, 14.372], [7.427, 4.091, 23.56], [9.6, 9.369, 19.434], [8.423, 4.049, 19.722], [0.454, 4.057, 19.833], [7.094, 9.34, 21.747], [2.994, 9.345, 17.786], [3.316, 2.333, 23.144], [8.573, 2.339, 23.124], [9.866, 7.589, 23.491], [7.425, 0.592, 23.559], [9.822, 5.838, 21.537], [3.315, 5.834, 23.142], [4.568, 9.339, 21.561], [0.478, 7.635, 19.894], [1.721, 0.588, 18.01], [2.168, 7.583, 23.56], [0.414, 9.296, 17.904], [2.169, 4.084, 23.56], [4.612, 7.585, 23.517], [0.737, 0.584, 22.025], [5.71, 4.073, 19.848], [1.707, 7.689, 18.181], [0.736, 4.084, 22.022], [5.702, 0.6, 19.86], [2.168, 0.584, 23.565], [6.998, 4.089, 18.278], [8.573, 5.838, 23.124], [1.672, 3.995, 18.11], [3.074, 5.811, 17.785], [9.867, 4.086, 23.493], [8.478, 7.559, 19.574], [9.864, 0.589, 23.492], [4.612, 4.088, 23.518], [5.737, 7.596, 19.907], [4.569, 2.341, 21.561], [4.67, 2.124, 14.191], [7.424, 7.504, 16.073], [4.293, 9.33, 19.459], [3.189, 7.567, 19.614], [1.851, 2.333, 21.746], [7.047, 7.661, 18.173], [0.736, 7.585, 22.022], [8.572, 9.338, 23.124], [6.933, 0.517, 18.232], [7.095, 5.839, 21.745], [4.666, 6.916, 15.387], [1.702, 7.42, 16.026], [7.426, 7.589, 23.559], [5.981, 4.09, 22.043], [9.822, 9.339, 21.537], [3.192, 0.58, 19.601], [0.457, 0.597, 19.814], [8.416, 0.602, 19.688], [6.02, 2.274, 15.662], [9.539, 1.02, 15.83], [8.311, 5.647, 17.769], [6.288, 4.056, 13.237], [3.621, 4.844, 14.268], [6.514, 0.452, 16.099], [5.057, 2.828, 12.314], [2.15, 1.556, 14.088], [2.905, 5.878, 15.806], [3.547, 10.073, 13.481], [9.915, 6.246, 15.858], [5.806, 5.942, 17.958], [2.876, 2.349, 17.833], [3.183, 4.123, 19.597], [6.414, 5.975, 15.474], [10.297, 1.346, 13.356], [4.395, 9.358, 15.699], [5.57, 2.3, 17.805], [0.299, 2.34, 17.841], [8.087, 2.302, 17.795]]}, "run_times": ["melt and quench of 2 cells with the learned potential PET-MAD, 64 runs (164 atoms): 2,154 to 6,388 s each on 4 vCPUs (AMD EPYC, Intel Xeon).", "r²SCAN relaxation, 127 runs (164 atoms): 113 to 1,072 s each on 16 vCPUs (AMD EPYC, Intel Xeon).", "HSE06 single point, 3 runs (164 atoms): 432 to 1,224 s each on 16 vCPUs (AMD EPYC, Intel Xeon)."]}